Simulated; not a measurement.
{"formula": "ScZrCoRh", "space_group": "F-43m", "property": "Bader charges", "method": {"name": "r²SCAN, with Bader's analysis of the density", "program": "our DFT code", "known_error": "In our tests on over 100 crystals, our DFT code's and VASP's mean charges of an element differed by 0.01 e in the median, and by about 0.3 e at most, in perchlorates, where our DFT code's match a calculation with all the electrons."}, "notes": ["A Bader charge is not an oxidation state: in a salt it's usually smaller, and in an alloy it also counts how the atoms share the space.", "Our own script averages the atoms' charges, and gives any maximum of the density on a bond between two like atoms of a non-metal or metalloid to those atoms.", "Electrons between the atoms, as in an electride, count as an atom's unless the density has a maximum there.", "The remaining notes are on the crystal's structure and ground state.", "r²SCAN puts the magnetic metals Cr, Fe and Co too low in energy beside many of their compounds, so one that has been made can seem unstable, most of all where that element is among its competing phases.", "r²SCAN can give a metal moments that are too large, or that the real one lacks, and can choose the wrong order."], "values": {"mean_charges_e": {"Sc": 1.54, "Zr": 1.48, "Co": -1.06, "Rh": -1.97}, "mean_basin_volumes_Å3": {"Sc": 10.3, "Zr": 14.1, "Co": 18.3, "Rh": 24.3}}, "structure": {"cell": {"a": 6.448}, "sites": [["Sc", "4a", 0, 0, 0], ["Zr", "4b", 0.5, 0.5, 0.5], ["Co", "4c", 0.25, 0.25, 0.25], ["Rh", "4d", 0.75, 0.75, 0.75]], "relaxed_in": "r²SCAN", "starting_structure": "a calculated one from the Alexandria database"}, "ground_state": {"method": "r²SCAN", "program": "our DFT code", "energy_above_hull_meV_per_atom": 57, "magnetic_order": "ferromagnetic"}, "run_times": {"this_property": ["Our DFT code, r²SCAN single point with Bader charges (4 atoms, 3,456 k-points, spin-polarised): 72 s on 4 vCPUs (Intel Xeon)."]}}